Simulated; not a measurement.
{"formula": "InGa3Sb4", "space_group": "P-43m", "property": "orbital make-up of the electronic states", "method": {"name": "r²SCAN+rVV10, with Löwdin's projections of the states", "program": "our DFT code", "known_error": "In our tests on 61 crystals, our DFT code and VASP agreed within 0.05 eV on a centre and 1 point on a share nine times in ten, but another choice of orbitals often changes a share by 10 to 60% of itself, and typically moves a centre by 0.1 eV, or by 0.3 for an early metal's d and 0.7 for a metal's p."}, "notes": ["Our DFT code projects the states on free atoms' orbitals, made orthogonal by Löwdin's method, and our own script averages over energy, so counts and shares are approximate.", "A shell's centre is the mean energy of the middle 80% of its filled states, over all its element's atoms, and its marks are the means around their 10% and 90% points. Its count includes its share of the bonds, so a formally empty shell has one too.", "Energies are from the valence-band top, and states are counted down to −17 eV. A shell may have gaps between its marks, so its centre is a mean and needn't be a level. Weight in a distant band can pull a mark far out, and the centre too.", "The shares of the highest filled and the lowest empty state are means over any states that are degenerate with them. Those within 0.3 eV can differ, since a flatter band nearby can outweigh that state.", "The rest of the states lies in shells that aren't named, such as most elements' outer s, or in no orbital, as between the atoms.", "These states are calculated without spin–orbit coupling, which would split In 5p and Sb 5p, and could mix or swap the make-up of the band edges.", "The remaining notes are on the crystal's structure and ground state.", "With spin–orbit coupling a gap in r²SCAN+rVV10 is usually too narrow, so it needn't be nearer the real one than the gap without."], "caution": "Some of these results are doubtful; see the notes after them.", "structure": {"cell": {"a": 6.211}, "sites": [["In", "1a", 0, 0, 0], ["Ga", "3c", 0, 0.5, 0.5], ["Sb", "4e", 0.2583, 0.2583, 0.2583]], "relaxed_in": "r²SCAN+rVV10", "starting_structure": "an ordered model of a disordered alloy, made by putting other elements into a structure from the Materials Project or the Crystallography Open Database and relaxing it with the learned potential PET-OMat"}, "values": {"filled_shells": {"In 5s": {"electrons_per_atom": 1.1, "centre_eV": -6.11, "lower_mark_eV": -10.3, "upper_mark_eV": -3.1}, "In 5p": {"electrons_per_atom": 1.9, "centre_eV": null, "lower_mark_eV": null, "upper_mark_eV": -1.0}, "Ga 4s": {"electrons_per_atom": 1.2, "centre_eV": -6.98, "lower_mark_eV": -10.7, "upper_mark_eV": -3.8}, "Ga 4p": {"electrons_per_atom": 2.0, "centre_eV": null, "lower_mark_eV": null, "upper_mark_eV": -1.4}, "Sb 5s": {"electrons_per_atom": 1.4, "centre_eV": -9.61, "lower_mark_eV": -11.0, "upper_mark_eV": -5.5}, "Sb 5p": {"electrons_per_atom": 3.4, "centre_eV": -2.92, "lower_mark_eV": -6.4, "upper_mark_eV": -1.0}}, "shares_within_0.3_eV_of_the_valence_band_top_percent": {"Sb 5p": 77, "Ga 4p": 13, "In 5p": 8, "the rest": 2}, "shares_within_0.3_eV_of_the_conduction_band_bottom_percent": {"Ga 4s": 46, "Sb 5s": 26, "Sb 5p": 20, "Ga 4p": 2, "In 5s": 2, "the rest": 4}, "shares_of_the_highest_filled_state_percent": {"Sb 5p": 81, "Ga 4p": 10, "In 5p": 7, "the rest": 2}, "shares_of_the_lowest_empty_state_percent": {"Ga 4s": 54, "Sb 5s": 33, "Sb 5p": 9, "In 5s": 2, "the rest": 3}}, "ground_state": {"method": "r²SCAN+rVV10", "program": "our DFT code", "energy_above_hull_meV_per_atom": 14, "magnetic_order": "none"}, "notes_on_the_results": {"notes": ["Part of In 5p lies far down, among the s bands, which pull its lower mark down to −10.0 eV, and can pull its centre too, which comes out at −3.61 eV, so neither is given as a value.", "Part of Ga 4p lies far down, among the s bands, which pull its lower mark down to −9.9 eV, and can pull its centre too, which comes out at −3.88 eV, so neither is given as a value.", "At the conduction-band bottom the band is so light that few k-points lie near it, so the shares within 0.3 eV of it may be off by 10 points.", "The remaining notes are on the crystal's structure and ground state.", "In r²SCAN+rVV10, a gap as narrow as this crystal's is often half the real one, or less."]}, "run_times": {"this_property": ["Our DFT code, r²SCAN+rVV10 single point with density of states (8 atoms, 5×5×5 k-mesh, 9×9×9 k-mesh for the density of states): 10 s on 16 vCPUs (AMD EPYC)."]}}